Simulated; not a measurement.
{"material": "amorphous SiO₂/largely crystalline HfO₂ with an oxide layer of 75% Yb and 25% Ta", "family": "dipole layers between amorphous silica and largely crystalline hafnia", "design": {"dopant": "Yb", "codopant": "Ta", "share": 25}, "added_cations_1e14_per_cm2": {"Ta": 1.81, "Yb": 5.44}, "method": "Learned potentials made this structure. NEP89 quenched the two films, and PET-MAD relaxed them, and then, with every mass set to 25 u, melted the middle of the stack at 5000 K, held it at 3200 K for 4.5 ps, cooled it to 1400 K in 9 ps and then to 100 K, and relaxed it. r²SCAN in VASP at 420 eV (PAW, Γ point, dipole correction) then relaxed it for up to 12 steps, towards 0.12 eV/Å. Atoms tagged 0 stayed where the potentials put them, and those tagged 2 moved as one body. A threshold shift is the vacuum step of a blank, which is the same stack with a layer of HfO₂, less this stack's. The learned potential is poor for open 4f shells, so it melted Lu in place of Yb, and only the DFT relaxation tells the two apart. There Yb is trivalent, with its 4f electrons held in the core, so their levels are left out of the gap. Our DFT code has no PAW file of Eu, Gd or Yb with 4f in the core, so VASP calculated these cells. The undoped ones are our DFT code's.", "check_against_measurements": "This method missed its check: for six elements, differences between mean shifts were 0.32 V off, where 0.25 was allowed and predicting no change gives 0.44. That supports a large change's direction, and not its size. The other quantities are unchecked. No measured shift was compared for Yb.", "limits": "There is no silicon channel, gate metal or fixed charge, and the layer was put at the interface by hand. The potentials have no explicit long-range electrostatics. PET-MAD's energies favour large dipoles more than r²SCAN's do, so it probably exaggerates differences between layers. The slab's free faces can set its gap. The melt's height is fixed by an assumed volume for each oxide, which the added thickness mostly repeats.", "note": "This is one small glass. Its step scatters from glass to glass by 0.6 to 1.2 V, depending on the layer, so only the mean of many is a prediction. A state's shares are of its weight inside VASP's PAW spheres, and another division would give other shares.", "zero_of_the_shifts": "The blank only adds HfO₂ to HfO₂, which should shift nothing, yet its vacuum step lies 0.26 ± 0.05 V from that of the stack with no layer, for an unknown cause. So the zero of these shifts is unsure by about that much, and those from the blank were mostly more negative than the measured ones.", "threshold_shift_of_all_cells_V": {"mean": 0.003, "standard_error": 0.075, "cells": 128, "mean_from_the_stack_with_no_layer": 0.268}, "r2SCAN": {"vacuum_step_hafnia_less_silica_eV": -1.351, "slab_gap_eV": 4.159, "highest_filled_state_shares": {"Si": 0.0, "O": 0.9, "Hf": 0.1, "Yb": 0.01, "Ta": 0.0}, "lowest_empty_state_shares": {"Si": 0.0, "O": 0.14, "Hf": 0.42, "Yb": 0.03, "Ta": 0.41}, "threshold_shift_V": -0.481, "largest_force_left_eV_per_angstrom": 0.083, "dopants": {"Ta": {"effective_coordination_number": 4.18, "oxygen_bond_angstrom": 1.882, "share_of_its_oxygens_on_Si": 0.22, "share_of_its_oxygens_on_Hf": 0.44}, "Yb": {"effective_coordination_number": 5.25, "oxygen_bond_angstrom": 2.206, "share_of_its_oxygens_on_Si": 0.38, "share_of_its_oxygens_on_Hf": 0.5}}, "Si_O_Si_bridges": 42, "oxygens_on_one_Si": 12, "O_O_bonds": 0}, "structure_from_the_learned_potentials": {"cell_angstrom": [10.5, 10.5, 29.0], "elements": "Si O O O O Si O Si O O O O O O O O Si O O O O Si Si O Si Si Si Si O O O O O O O O O Si O O O Si Si O O O Si O Si Si Si Si O O Si O O O O O O O Si Si O O Si Si O Si O O Hf O O O Hf O O Hf O Hf Hf Hf O O O Hf Hf Hf O O O O O O O O O O O Hf O Hf Hf O O O Hf Hf O Hf O Hf O O O O O Hf Hf O O O O O Hf O O O O Hf Hf O Hf O O O O O O O Hf Hf O O O O O O O O Yb Yb O Yb Yb Yb O O Yb O Ta Ta O O", "tags": "1111100110011010000000000111011101111111110010011001101101101011000000012121111111212112121212121221222211211111112122222122211122122111222212221111111111111111111111", "positions_angstrom": [[2.563, 9.662, 10.846], [4.326, 6.175, 10.698], [10.017, 9.705, 12.698], [2.568, 8.065, 10.832], [4.014, 10.305, 10.4], [8.188, 0.898, 6.724], [1.486, 5.811, 5.075], [6.737, 0.291, 16.026], [1.973, 5.809, 12.018], [5.612, 6.841, 7.071], [10.018, 4.666, 8.334], [8.434, 2.645, 10.784], [9.196, 7.399, 12.116], [2.063, 1.444, 7.695], [8.804, 9.2, 10.294], [3.98, 1.221, 5.746], [5.26, 0.381, 6.317], [0.76, 6.857, 7.39], [5.217, 0.581, 7.917], [10.128, 4.132, 5.828], [8.543, 2.496, 7.05], [6.962, 6.324, 7.87], [1.515, 7.2, 5.984], [6.756, 0.891, 5.912], [4.861, 9.972, 9.025], [2.704, 6.455, 10.732], [10.066, 2.495, 10.739], [0.662, 0.327, 12.809], [9.312, 0.175, 5.749], [1.893, 3.512, 13.196], [7.662, 5.954, 13.572], [4.335, 3.643, 10.464], [3.102, 7.544, 6.198], [2.107, 10.234, 12.292], [8.002, 3.246, 13.272], [6.48, 1.027, 17.493], [6.27, 9.446, 9.638], [0.971, 4.594, 12.459], [1.515, 10.255, 9.807], [10.498, 1.79, 9.304], [6.28, 5.438, 9.084], [7.57, 2.846, 14.766], [1.259, 4.335, 5.788], [4.125, 8.691, 8.332], [1.824, 5.863, 9.5], [7.865, 5.227, 7.004], [2.407, 1.551, 6.064], [7.388, 9.436, 12.547], [9.176, 6.52, 13.462], [0.943, 5.465, 8.211], [9.067, 4.085, 7.083], [7.76, 9.174, 9.06], [8.91, 2.768, 15.705], [0.387, 9.993, 7.614], [8.777, 8.976, 11.924], [0.409, 9.421, 16.291], [1.448, 0.438, 5.368], [0.13, 1.522, 11.886], [5.543, 9.967, 15.383], [7.754, 7.709, 8.302], [0.223, 3.942, 11.131], [8.077, 10.421, 8.069], [7.238, 3.061, 11.829], [5.329, 4.891, 10.318], [0.643, 8.482, 5.431], [5.111, 9.277, 5.992], [0.287, 9.986, 5.99], [4.492, 8.036, 6.876], [2.027, 2.975, 5.331], [0.948, 0.635, 8.615], [1.867, 4.512, 7.291], [9.323, 7.491, 14.787], [8.528, 9.713, 22.387], [3.77, 4.427, 18.431], [4.647, 9.706, 23.873], [1.243, 4.48, 18.178], [10.14, 0.998, 19.867], [6.138, 2.556, 19.868], [0.854, 0.813, 14.343], [2.442, 9.543, 18.333], [5.886, 6.26, 15.798], [4.799, 4.493, 16.507], [0.693, 0.952, 23.484], [4.788, 0.969, 19.855], [7.412, 0.964, 22.104], [8.966, 6.193, 20.249], [5.018, 7.844, 13.814], [5.944, 0.959, 23.497], [5.141, 7.99, 19.784], [3.285, 6.197, 22.393], [3.51, 2.917, 16.425], [1.838, 9.699, 23.911], [0.808, 9.954, 19.484], [4.647, 6.201, 23.875], [3.61, 6.2, 20.226], [1.839, 6.197, 23.912], [0.845, 2.57, 19.737], [7.092, 6.213, 23.925], [1.842, 2.698, 23.911], [0.935, 6.16, 20.001], [4.697, 4.457, 21.91], [0.695, 7.95, 23.488], [4.693, 0.954, 21.912], [0.694, 4.45, 23.487], [2.469, 6.178, 18.475], [3.686, 7.943, 18.359], [4.65, 2.709, 23.866], [8.757, 2.771, 20.237], [10.216, 4.496, 19.782], [10.179, 7.78, 19.809], [3.058, 9.672, 16.419], [7.597, 2.764, 18.452], [0.408, 6.116, 16.321], [2.469, 2.786, 18.366], [9.94, 0.964, 21.9], [8.941, 1.024, 18.242], [9.944, 7.958, 21.904], [4.697, 7.949, 21.915], [9.897, 9.713, 23.858], [5.944, 4.459, 23.499], [8.53, 6.213, 22.393], [6.13, 6.288, 19.915], [7.415, 7.961, 22.107], [7.093, 2.711, 23.919], [7.09, 9.711, 23.916], [6.164, 9.921, 19.901], [5.185, 4.57, 19.865], [3.574, 9.683, 20.225], [2.166, 0.95, 22.096], [9.898, 6.208, 23.866], [6.222, 4.216, 18.002], [8.528, 2.714, 22.388], [3.283, 9.7, 22.394], [8.823, 9.608, 20.206], [7.639, 9.651, 18.46], [1.116, 7.802, 18.154], [9.942, 4.461, 21.904], [2.17, 7.948, 22.103], [7.415, 4.466, 22.109], [2.166, 4.449, 22.098], [3.552, 2.669, 20.259], [9.9, 2.709, 23.86], [5.946, 7.957, 23.502], [3.283, 2.701, 22.389], [6.355, 3.601, 15.43], [10.294, 5.31, 13.43], [9.0, 8.019, 18.068], [6.525, 4.501, 11.438], [4.625, 4.81, 13.716], [7.132, 1.23, 14.718], [4.01, 1.308, 13.714], [6.147, 8.424, 17.908], [3.954, 3.118, 12.562], [4.632, 8.098, 16.254], [3.475, 6.104, 16.616], [9.955, 0.78, 16.038], [2.814, 1.095, 15.405], [0.021, 4.064, 16.444], [6.085, 1.956, 12.092], [8.093, 9.944, 16.355], [5.742, 0.082, 13.18], [1.021, 2.043, 16.875], [10.125, 7.776, 16.496], [5.821, 6.206, 13.958], [9.126, 4.13, 18.085], [3.359, 0.93, 18.36]]}, "structure_after_r2SCAN": {"cell_angstrom": [10.5, 10.5, 29.0], "elements": "Si O O O O Si O Si O O O O O O O O Si O O O O Si Si O Si Si Si Si O O O O O O O O O Si O O O Si Si O O O Si O Si Si Si Si O O Si O O O O O O O Si Si O O Si Si O Si O O Hf O O O Hf O O Hf O Hf Hf Hf O O O Hf Hf Hf O O O O O O O O O O O Hf O Hf Hf O O O Hf Hf O Hf O Hf O O O O O Hf Hf O O O O O Hf O O O O Hf Hf O Hf O O O O O O O Hf Hf O O O O O O O O Yb Yb O Yb Yb Yb O O Yb O Ta Ta O O", "tags": "1111100110011010000000000111011101111111110010011001101101101011000000012121111111212112121212121221222211211111112122222122211122122111222212221111111111111111111111", "positions_angstrom": [[2.588, 9.623, 10.801], [4.375, 6.113, 10.629], [10.022, 9.695, 12.678], [2.648, 8.032, 10.804], [4.029, 10.31, 10.394], [8.188, 0.898, 6.724], [1.486, 5.811, 5.075], [7.097, -0.058, 15.749], [2.117, 5.731, 11.989], [5.612, 6.841, 7.071], [10.018, 4.666, 8.334], [8.487, 2.789, 10.601], [9.553, 7.299, 11.963], [2.063, 1.444, 7.695], [8.894, 9.164, 10.229], [3.98, 1.221, 5.746], [5.26, 0.381, 6.317], [0.76, 6.857, 7.39], [5.217, 0.581, 7.917], [10.128, 4.132, 5.828], [8.543, 2.496, 7.05], [6.962, 6.324, 7.87], [1.515, 7.2, 5.984], [6.756, 0.891, 5.912], [4.861, 9.972, 9.025], [2.765, 6.424, 10.693], [10.102, 2.511, 10.642], [0.675, 0.317, 12.708], [9.312, 0.175, 5.749], [2.068, 3.34, 13.018], [7.912, 5.832, 13.281], [4.453, 3.539, 10.366], [3.102, 7.544, 6.198], [2.099, 10.18, 12.224], [8.232, 3.108, 13.112], [6.86, 0.7, 17.208], [6.286, 9.455, 9.644], [1.156, 4.461, 12.335], [1.546, 10.239, 9.773], [10.481, 1.78, 9.229], [6.356, 5.407, 9.101], [7.92, 2.505, 14.572], [1.259, 4.335, 5.788], [4.125, 8.691, 8.332], [1.849, 5.864, 9.48], [7.865, 5.227, 7.004], [2.407, 1.551, 6.064], [7.482, 9.064, 12.432], [9.421, 6.357, 13.274], [0.943, 5.465, 8.211], [9.067, 4.085, 7.083], [7.781, 9.171, 9.055], [9.26, 2.433, 15.496], [0.387, 9.993, 7.614], [8.932, 8.816, 11.837], [0.844, 9.13, 15.925], [1.448, 0.438, 5.368], [0.068, 1.49, 11.793], [5.902, 9.635, 15.082], [7.754, 7.709, 8.302], [0.401, 3.884, 10.982], [8.077, 10.421, 8.069], [7.348, 3.037, 11.739], [5.365, 4.839, 10.275], [0.643, 8.482, 5.431], [5.111, 9.277, 5.992], [0.287, 9.986, 5.99], [4.492, 8.036, 6.876], [2.027, 2.975, 5.331], [0.948, 0.635, 8.615], [1.867, 4.512, 7.291], [9.607, 7.262, 14.618], [9.076, 9.353, 22.044], [4.198, 4.079, 18.117], [5.195, 9.346, 23.53], [1.697, 4.126, 17.846], [10.61, 0.679, 19.536], [6.641, 2.203, 19.568], [1.014, 0.81, 14.201], [2.934, 9.196, 18.073], [6.277, 5.861, 15.483], [5.117, 4.131, 16.161], [1.241, 0.592, 23.141], [5.313, 0.623, 19.51], [7.96, 0.604, 21.761], [9.466, 5.842, 19.923], [5.142, 7.364, 13.639], [6.492, 0.599, 23.155], [5.618, 7.613, 19.454], [3.833, 5.837, 22.05], [3.79, 2.58, 16.128], [2.386, 9.339, 23.568], [1.297, 9.67, 19.145], [5.195, 5.841, 23.532], [4.106, 5.84, 19.908], [2.387, 5.837, 23.569], [1.329, 2.249, 19.478], [7.64, 5.853, 23.582], [2.39, 2.338, 23.568], [1.419, 5.807, 19.666], [5.245, 4.097, 21.567], [1.243, 7.59, 23.146], [5.241, 0.594, 21.569], [1.242, 4.09, 23.144], [2.934, 5.824, 18.171], [4.142, 7.572, 18.061], [5.198, 2.349, 23.524], [9.257, 2.435, 19.91], [10.705, 4.137, 19.446], [10.652, 7.417, 19.493], [3.467, 9.296, 16.155], [8.042, 2.454, 18.124], [0.828, 5.777, 15.992], [2.915, 2.426, 18.104], [10.488, 0.604, 21.557], [9.323, 0.661, 17.974], [10.492, 7.598, 21.562], [5.245, 7.589, 21.572], [10.445, 9.353, 23.515], [6.492, 4.099, 23.157], [9.078, 5.853, 22.05], [6.605, 5.927, 19.579], [7.963, 7.601, 21.764], [7.641, 2.35, 23.577], [7.638, 9.351, 23.574], [6.653, 9.554, 19.604], [5.657, 4.211, 19.513], [4.088, 9.337, 19.902], [2.714, 0.589, 21.753], [10.446, 5.848, 23.523], [6.647, 3.856, 17.695], [9.076, 2.354, 22.046], [3.831, 9.34, 22.051], [9.333, 9.253, 19.89], [8.087, 9.28, 18.174], [1.581, 7.482, 17.852], [10.49, 4.101, 21.561], [2.719, 7.588, 21.76], [7.963, 4.106, 21.766], [2.715, 4.089, 21.755], [4.072, 2.312, 19.931], [10.448, 2.349, 23.517], [6.494, 7.597, 23.159], [3.831, 2.341, 22.046], [6.675, 3.153, 15.262], [10.471, 5.097, 13.298], [9.461, 7.692, 17.778], [6.499, 4.487, 11.529], [4.815, 4.329, 13.821], [7.515, 0.888, 14.429], [4.199, 1.006, 13.506], [6.591, 8.073, 17.597], [4.102, 2.845, 12.444], [5.031, 7.721, 15.945], [3.848, 5.768, 16.309], [10.271, 0.436, 15.9], [3.052, 0.722, 15.227], [0.491, 3.712, 16.122], [6.266, 1.86, 11.948], [8.454, 9.606, 16.086], [5.986, -0.077, 12.965], [1.399, 1.617, 16.739], [10.599, 7.464, 16.224], [6.045, 5.788, 13.651], [9.602, 3.776, 17.77], [3.843, 0.586, 18.045]]}, "run_times": ["melt and quench of 2 cells with the learned potential PET-MAD, 64 runs (166 atoms): 2,061 to 5,567 s each on 4 vCPUs (AMD EPYC, Intel Xeon).", "r²SCAN relaxation in VASP, 128 runs (166 atoms): 935 to 7,889 s each on 16 vCPUs (AMD EPYC, Intel Xeon).", "HSE06 single point in VASP, 4 runs (166 atoms): 1,552 to 1,945 s each on 16 vCPUs (AMD EPYC)."]}